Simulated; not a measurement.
{"formula": "LiCr3O8", "space_group": "C2/m", "property": "electric field gradients and quadrupole couplings", "method": {"name": "r²SCAN+U (U = 1 eV on Cr)", "program": "dft", "known_error": "In our tests on 74 crystals, none a known magnet or with a U, 83 quadrupole couplings lay typically 10% from the measured ones, but small ones can be far off, and in four salts with nearly degenerate d orbitals Fe's Mössbauer splittings were mostly 1.6 to 3 times too large."}, "notes": ["The gradients are for atoms at rest. Vzz is the tensor's principal value of largest size. A coupling is the size of eQVzz/h, for the isotope's tabulated quadrupole moment Q (Stone, IAEA, INDC(NDS)-0833, 2021). A site's number counts its element's sites in the structure's order.", "The gradients are those of the magnetic state, whose order, uneven filling of the orbitals or slight distortion can give a site a gradient or an asymmetry that the structure's symmetry forbids. Where it makes a site's atoms differ, the largest is given. An NQR line leaves out the hyperfine field of that order, which would split it.", "The remaining notes are on the crystal's structure and ground state.", "In our tests on oxides, the gap in r²SCAN with a U missed measured ones by 0.5 eV on average, and was about as often too wide as too narrow.", "r²SCAN+U can choose the wrong magnetic order, or give one to a crystal that really has none."], "caution": "Some of these results are doubtful; see the notes after them.", "structure": {"cell": {"a": 8.289, "b": 5.452, "c": 6.216, "beta": 91.16}, "sites": [["Li", "2a", 0, 0, 0], ["Cr", "2c", 0, 0, 0.5], ["Cr", "4i", 0.3567, 0, 0.2573], ["O", "4i", 0.2319, 0, 0.4574], ["O", "4i", 0.2575, 0, 0.0375], ["O", "8j", 0.0274, 0.2461, 0.7302]], "relaxed_in": "r²SCAN+U (U = 1 eV on Cr)", "starting_structure": "a calculated one from the Alexandria database"}, "values": {"sites": {"Li": {"Vzz_1e21_V_per_m2": -0.047, "asymmetry": 0.7, "Vzz_axis": "at 59° to its shortest bond (to O)", "isotope": "7Li", "quadrupole_coupling_size_MHz": 0.046, "highest_NQR_line_MHz": 0.025}, "Cr1": {"Vzz_1e21_V_per_m2": -0.64, "asymmetry": 0.94, "isotope": "53Cr", "quadrupole_coupling_size_MHz": 2.33, "highest_NQR_line_MHz": 1.33}, "Cr2": {"Vzz_1e21_V_per_m2": 2.19, "asymmetry": 0.24, "isotope": "53Cr", "quadrupole_coupling_size_MHz": 7.96, "highest_NQR_line_MHz": 4.02}, "O1": {"Vzz_1e21_V_per_m2": 3.57, "asymmetry": 0.87, "isotope": "17O", "quadrupole_coupling_size_MHz": 2.21, "highest_NQR_line_MHz": 0.597}, "O2": {"Vzz_1e21_V_per_m2": 1.79, "asymmetry": 0.35, "isotope": "17O", "quadrupole_coupling_size_MHz": 1.11, "highest_NQR_line_MHz": 0.325}, "O3": {"Vzz_1e21_V_per_m2": 5.46, "asymmetry": 0.46, "isotope": "17O", "quadrupole_coupling_size_MHz": 3.38, "highest_NQR_line_MHz": 0.976}}}, "ground_state": {"method": "r²SCAN+U", "program": "dft", "energy_above_hull_meV_per_atom": 0, "magnetic_order": "antiferromagnetic"}, "notes_on_the_results": {"notes": ["Where the asymmetry is near 1, Vzz's sign and axis say little."]}, "run_times": {"this_property": ["r²SCAN+U single point with electric field gradients (24 atoms, 144 k-points, spin-polarised): 51 s on 16 vCPUs (Intel Xeon)."]}}